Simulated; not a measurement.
{"formula": "ZnGeO3", "space_group": "Amm2", "property": "spin–orbit splittings at the band edges", "method": {"name": "r²SCAN with spin–orbit coupling", "program": "dft", "known_error": "In our tests on 11 semiconductors with no atom heavier than tellurium, r²SCAN's split-off energies were typically 5% under the measured ones (in Carrier and Wei, arXiv:cond-mat/0403409), while its gaps are usually too narrow, and its spin splittings have had only one test against measurement (Sakano et al., arXiv:1205.3005)."}, "notes": ["The bands, and so the gap, were made self-consistent with spin–orbit coupling, with no atom moved.", "The remaining notes are on the crystal's structure and ground state.", "The gap of an oxide of Zn, Cd, In or tetravalent Sn in r²SCAN is often half the real one."], "structure": {"cell": {"a": 3.005, "b": 5.567, "c": 8.483}, "sites": [["Zn", "2a", 0, 0, 0], ["Ge", "2b", 0.5, 0, 0.3674], ["O", "2a", 0, 0, 0.2485], ["O", "4e", 0.5, 0.2358, 0.9731]], "relaxed_in": "r²SCAN", "starting_structure": "a calculated one from the Alexandria database"}, "values": {"r²SCAN_gap_without_the_coupling_eV": 2.03, "r²SCAN_gap_with_the_coupling_eV": 2.03, "valence_top_at": "Γ", "conduction_bottom_at": "Γ", "valence_spin_splitting_meV": 0, "valence_spin_splitting_coefficient_α_eV_Å": "under 0.05", "conduction_spin_splitting_meV": 0, "conduction_spin_splitting_coefficient_α_eV_Å": "under 0.05"}, "ground_state": {"method": "r²SCAN", "program": "dft", "energy_above_hull_meV_per_atom": 87, "magnetic_order": "none"}, "notes_on_the_results": {"notes": ["Without the coupling, neither edge is a threefold level that lies clear of the other bands, so no split-off energy is given.", "Spins at the valence edge: the band's two branches lie within 1 meV of each other. Near Γ they have no splitting that is linear in k, or one with a coefficient under 0.05 eV Å. The fit gives about 0.005, which is too small to be resolved here.", "Spins at the conduction edge: the band's two branches lie within 1 meV of each other. Near Γ they have no splitting that is linear in k, or one with a coefficient under 0.05 eV Å. The fit gives about 0.010, which is too small to be resolved here.", "The remaining notes are on the crystal's structure and ground state.", "Another structure of this formula, one from the Materials Project in space group R-3, lies 71 meV per atom below the crystal."]}, "run_times": {"this_property": ["r²SCAN+SOC single point with band energies (5 atoms, 120 k-points, with a search for the band edges over many further k-points): 9 s on 16 vCPUs (AMD EPYC)."]}}